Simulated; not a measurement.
{"material": "Cr₃Ge on GaP(001)", "family": "metallic compounds on III–V and II–VI semiconductors", "design": {"semiconductor": "GaP", "face": "(001)", "contact": "Cr3Ge"}, "name": "Cr₃Ge on GaP(001)", "semiconductor": "GaP", "semiconductor_face": "(001)", "contact": "Cr3Ge", "contact_structure": "A15", "contact_space_group": "Pm-3n", "spin": "none, so any magnetic order is left out", "terminating_element": null, "segregated_element": null, "method": "Periodic cells of alternating semiconductor and contact, each with two interfaces and its own orientation of the contact, which takes the strain. The learned potential PET-MAD chose each cell's endings and arrangement. Our DFT code then relaxed all but the semiconductor's middle in r²SCAN (PAW, 480 eV). A barrier joins r²SCAN's Fermi level to the bulk's HSE06 band edges through the electrostatic potential in that middle, with spin–orbit coupling in the valence edge. It and the interface energy are means of the cell's two interfaces. The interface energy is against the bulk semiconductor and the strained contact, whose strain energy is the learned potential's, at the chemical potentials given, which are in the middle of any range that is left free, and against the pure element for any added atoms. That with no reservoir has each cell at the potentials that favour it least, of those that the two crystals allow. A relaxation has settled once its forces are under 0.12 eV/Å and the next step promises under 0.03 eV, or once they are under 0.35 eV/Å and two steps have gained under 0.03 eV.", "check_against_measurements": {"summary": "This method failed its comparison with measurements on such contacts. Against 47 published barriers of cleanly laid contacts on III–V crystals, nearly all pure metals and two on an antimony-covered face, it was 0.30 eV off (root mean square), and 0.19 eV too low on average. The difference between two contacts on one crystal was 0.22 eV off, which is worse than the 0.17 eV of predicting none, though the difference between two semiconductors under one metal did beat that. These compounds, the ordered alloys and interface energies are unchecked. So these values are this method's, and aren't known to be a real contact's.", "properties": {}}, "notes": ["with one cell, the barrier is that of the arrangement found, and another search could give a different one", "every interface is clean and at 0 K; the search lets the outer 3 to 4 Å of each crystal mix, which for a reactive metal can take up most or all of the contact, as that may be only 11 Å thick", "the search is short and can miss the lowest arrangement, and the barriers have no image lowering or band bending", "the k-mesh is shifted to leave out the zone's centre, so states at a band's very edge aren't sampled; a negative barrier means that the Fermi level lies in the band, and its size is rough", "VASP supplied the band edges' small steps from the k-mesh to the true extrema, and the spin–orbit shift"], "caution": "Some of these results are doubtful; see the notes after them.", "electron_barrier_eV": 1.19, "hole_barrier_eV": 1.05, "hse06_band_gap_eV": 2.23, "interface_energy_J_per_m2": 1.09, "interface_energy_with_no_reservoir_J_per_m2": 1.5, "values_are": "means over the cells", "cells_without_a_result": 0, "barrier_standard_error_eV": 0.14, "barrier_standard_error_is": "from the 0.14 eV by which such a contact's cells usually scatter", "chemical_potentials_against_the_elements_eV": {"Ga": -0.53, "P": -0.53, "Cr": -0.07, "Ge": -0.22}, "cells": [{"contact_face": "(110)", "contact_strains_percent": [3.8, -2.1], "area_angstrom2": 89.1, "formula": "Cr72Ga48Ge18P54", "electron_barrier_eV": 1.19, "hole_barrier_eV": 1.05, "interface_energy_J_per_m2": 1.09, "rough_electron_barriers_at_the_semiconductors_upper_and_lower_faces_from_the_field_in_its_middle_eV": [1.08, 1.29], "k_mesh": [4, 2, 1], "largest_force_eV_per_angstrom": 0.113, "relaxation_settled": true, "thickest_mixed_layer_angstrom": 0.0, "contact_atoms": 90, "contact_atoms_over_3.6_angstrom_from_the_semiconductors": 54, "structure_from_the_learned_potential": {"lattice_angstrom": [[7.707, 0.0, 0.0], [0.0, 11.561, 0.0], [3.032, -3.124, 35.063]], "species": ["Cr", "Cr", "Cr", "Cr", "Cr", "Cr", "Ge", "Ge", "Ge", "Ge", "Ge", "Ge", "Cr", "Cr", "Cr", "Cr", "Cr", "Cr", "Cr", "Cr", "Cr", "Cr", "Cr", "Cr", "Cr", "Cr", "Cr", "Cr", "Cr", "Cr", "P", "P", "P", "P", "P", "P", "Ga", "Ga", "Ga", "Ga", "Ga", "Ga", "P", "P", "P", "P", "P", "P", "Ga", "Ga", "Ga", "Ga", "Ga", "Ga", "P", "P", "P", "P", "P", "P", "Ga", "Ga", "Ga", "Ga", "Ga", "Ga", "P", "P", "P", "P", "P", "P", "Ga", "Ga", "Ga", "Ga", "Ga", "Ga", "P", "P", "P", "P", "P", "P", "Ga", "Ga", "Ga", "Ga", "Ga", "Ga", "P", "P", "P", "P", "P", "P", "Ga", "Ga", "Ga", "Ga", "Ga", "Ga", "P", "P", "P", "P", "P", "P", "Ga", "Ga", "Ga", "Ga", "Ga", "Ga", "P", "P", "P", "P", "P", "P", "Ga", "Ga", "Ga", "Ga", "Ga", "Ga", "P", "P", "P", "P", "P", "P", "Cr", "Cr", "Cr", "Cr", "Cr", "Cr", "Cr", "Cr", "Cr", "Cr", "Cr", "Cr", "Cr", "Cr", "Cr", "Cr", "Cr", "Cr", "Ge", "Ge", "Ge", "Ge", "Ge", "Ge", "Cr", "Cr", "Cr", "Cr", "Cr", "Cr", "Cr", "Cr", "Cr", "Cr", "Cr", "Cr", "Cr", "Cr", "Cr", "Cr", "Cr", "Cr", "Ge", "Ge", "Ge", "Ge", "Ge", "Ge", "Cr", "Cr", "Cr", "Cr", "Cr", "Cr", "Cr", "Cr", "Cr", "Cr", "Cr", "Cr"], "cartesian_positions_angstrom": [[6.61, 1.708, -14.557], [1.447, 0.74, -14.554], [1.473, 9.393, -14.563], [4.023, 8.442, -14.537], [4.056, 5.552, -14.542], [6.598, 4.59, -14.514], [3.373, 10.834, -13.779], [7.231, 10.861, -13.758], [0.821, 3.137, -13.747], [5.945, 6.973, -13.743], [2.115, 6.991, -13.732], [4.691, 3.177, -13.687], [5.238, 0.704, -12.914], [2.811, 1.729, -12.93], [5.361, 9.424, -12.941], [0.111, 8.384, -12.895], [0.226, 5.567, -12.896], [2.703, 4.537, -12.827], [0.171, 1.221, -12.211], [2.732, 8.928, -12.2], [1.444, 10.812, -12.185], [6.628, 3.153, -12.113], [5.35, 5.101, -12.094], [4.035, 7.001, -12.124], [4.008, -0.253, -11.418], [6.665, 7.541, -11.387], [6.666, 10.384, -11.292], [1.522, 3.627, -11.368], [4.071, 2.641, -11.22], [1.544, 6.544, -11.272], [2.062, 1.141, -10.876], [6.033, 1.161, -10.797], [4.636, 8.961, -10.828], [0.863, 8.966, -10.725], [7.355, 5.079, -10.737], [3.478, 5.12, -10.676], [5.612, 5.673, -9.093], [1.836, 5.838, -8.895], [5.978, 9.716, -8.936], [1.814, 9.603, -8.696], [2.619, 2.019, -8.762], [5.197, 1.923, -8.694], [5.847, 7.681, -7.654], [5.747, 3.877, -7.532], [1.886, 3.899, -7.53], [2.026, 7.684, -7.41], [1.942, 0.056, -7.514], [5.697, -0.017, -7.442], [3.821, -0.026, -6.07], [3.829, 3.885, -6.134], [3.985, 7.71, -6.122], [-0.035, 0.021, -6.136], [-0.033, 3.852, -6.144], [0.005, 7.693, -6.14], [3.854, 1.927, -4.769], [3.854, 5.781, -4.769], [3.854, 9.634, -4.769], [0.0, 1.927, -4.769], [0.0, 5.781, -4.769], [0.0, 9.634, -4.769], [5.781, 9.634, -3.406], [5.781, 1.927, -3.406], [5.781, 5.781, -3.406], [1.927, 9.634, -3.406], [1.927, 1.927, -3.406], [1.927, 5.781, -3.406], [5.781, 0.0, -2.044], [5.781, 3.854, -2.044], [5.781, 7.708, -2.044], [1.927, 0.0, -2.044], [1.927, 3.854, -2.044], [1.927, 7.708, -2.044], [0.0, 7.708, -0.681], [0.0, 0.0, -0.681], [0.0, 3.854, -0.681], [3.854, 7.708, -0.681], [3.854, 0.0, -0.681], [3.854, 3.854, -0.681], [0.0, 9.634, 0.681], [0.0, 1.927, 0.681], [0.0, 5.781, 0.681], [3.854, 9.634, 0.681], [3.854, 1.927, 0.681], [3.854, 5.781, 0.681], [1.927, 5.781, 2.044], [1.927, 9.634, 2.044], [1.927, 1.927, 2.044], [5.781, 5.781, 2.044], [5.781, 9.634, 2.044], [5.781, 1.927, 2.044], [1.927, 7.708, 3.406], [1.927, 0.0, 3.406], [1.927, 3.854, 3.406], [5.781, 7.708, 3.406], [5.781, 0.0, 3.406], [5.781, 3.854, 3.406], [3.854, 3.854, 4.769], [3.854, 7.708, 4.769], [3.854, 0.0, 4.769], [7.708, 3.854, 4.769], [7.708, 7.708, 4.769], [7.708, 0.0, 4.769], [3.876, 5.789, 6.157], [3.885, 9.615, 6.134], [3.861, 1.937, 6.122], [7.682, 5.77, 6.157], [7.699, 9.622, 6.12], [7.674, 1.945, 6.136], [1.933, 9.592, 7.433], [1.92, 1.968, 7.435], [1.925, 5.78, 7.471], [5.803, 9.63, 7.52], [5.756, 1.934, 7.525], [5.78, 5.779, 7.584], [1.929, 11.559, 8.681], [5.784, 11.56, 8.892], [1.881, 3.872, 8.861], [1.966, 7.688, 8.86], [5.922, 7.727, 8.975], [5.63, 3.835, 8.981], [0.097, 0.05, 10.159], [3.763, 11.504, 10.158], [7.63, 3.789, 10.193], [3.923, 7.768, 10.191], [0.197, 7.795, 10.472], [3.644, 3.766, 10.48], [3.785, 5.85, 11.88], [0.057, 5.731, 11.884], [1.293, 9.74, 11.964], [2.551, 1.849, 11.969], [5.074, 9.689, 12.034], [6.479, 1.9, 12.035], [5.746, 7.229, 12.527], [5.81, 4.36, 12.535], [3.145, 8.225, 12.507], [0.699, 3.37, 12.512], [0.516, 0.381, 12.525], [3.327, 11.208, 12.525], [0.617, 7.744, 13.217], [3.228, 3.843, 13.221], [1.924, 5.793, 13.316], [7.034, 9.667, 13.371], [4.522, 1.923, 13.373], [5.778, 0.013, 13.397], [4.554, 6.329, 14.012], [6.996, 5.256, 14.016], [4.421, 9.152, 14.146], [7.13, 2.438, 14.148], [1.932, 10.137, 14.158], [1.913, 1.454, 14.164], [2.537, 7.697, 14.9], [6.44, 7.724, 14.916], [1.307, 3.892, 14.904], [5.111, 3.862, 14.924], [3.84, 0.013, 14.965], [7.714, 0.016, 14.967], [0.628, 9.172, 15.715], [3.212, 2.41, 15.721], [5.789, 10.116, 15.732], [5.763, 1.468, 15.738], [0.652, 6.274, 15.728], [3.189, 5.309, 15.728], [5.777, 5.792, 16.484], [0.649, 1.95, 16.527], [3.202, 9.634, 16.519], [7.065, 3.871, 16.534], [1.922, 0.02, 16.579], [4.484, 7.722, 16.53], [7.062, 8.188, 17.32], [1.946, 4.355, 17.297], [4.503, 0.497, 17.337], [1.896, 7.23, 17.294], [4.492, 3.399, 17.335], [7.055, 11.099, 17.344], [3.85, 5.798, 18.113], [6.417, 1.942, 18.132], [1.275, 9.638, 18.12], [7.698, 5.787, 18.122], [2.576, 1.953, 18.143], [5.136, 9.654, 18.126], [5.78, 4.34, 18.924], [0.65, 0.488, 18.95], [3.218, 8.201, 18.922], [5.757, 7.234, 18.915], [0.617, 3.378, 18.945], [3.186, 11.094, 18.941], [3.21, 3.874, 19.714], [5.793, 0.019, 19.722], [0.635, 7.722, 19.694], [4.501, 1.944, 19.762], [7.068, 9.662, 19.748], [1.924, 5.79, 19.739]]}, "structure_relaxed_in_r2scan": {"lattice_angstrom": [[7.707, 0.0, 0.0], [0.0, 11.561, 0.0], [3.259, -1.984, 35.252]], "species": ["Cr", "Cr", "Cr", "Cr", "Cr", "Cr", "Ge", "Ge", "Ge", "Ge", "Ge", "Ge", "Cr", "Cr", "Cr", "Cr", "Cr", "Cr", "Cr", "Cr", "Cr", "Cr", "Cr", "Cr", "Cr", "Cr", "Cr", "Cr", "Cr", "Cr", "P", "P", "P", "P", "P", "P", "Ga", "Ga", "Ga", "Ga", "Ga", "Ga", "P", "P", "P", "P", "P", "P", "Ga", "Ga", "Ga", "Ga", "Ga", "Ga", "P", "P", "P", "P", "P", "P", "Ga", "Ga", "Ga", "Ga", "Ga", "Ga", "P", "P", "P", "P", "P", "P", "Ga", "Ga", "Ga", "Ga", "Ga", "Ga", "P", "P", "P", "P", "P", "P", "Ga", "Ga", "Ga", "Ga", "Ga", "Ga", "P", "P", "P", "P", "P", "P", "Ga", "Ga", "Ga", "Ga", "Ga", "Ga", "P", "P", "P", "P", "P", "P", "Ga", "Ga", "Ga", "Ga", "Ga", "Ga", "P", "P", "P", "P", "P", "P", "Ga", "Ga", "Ga", "Ga", "Ga", "Ga", "P", "P", "P", "P", "P", "P", "Cr", "Cr", "Cr", "Cr", "Cr", "Cr", "Cr", "Cr", "Cr", "Cr", "Cr", "Cr", "Cr", "Cr", "Cr", "Cr", "Cr", "Cr", "Ge", "Ge", "Ge", "Ge", "Ge", "Ge", "Cr", "Cr", "Cr", "Cr", "Cr", "Cr", "Cr", "Cr", "Cr", "Cr", "Cr", "Cr", "Cr", "Cr", "Cr", "Cr", "Cr", "Cr", "Ge", "Ge", "Ge", "Ge", "Ge", "Ge", "Cr", "Cr", "Cr", "Cr", "Cr", "Cr", "Cr", "Cr", "Cr", "Cr", "Cr", "Cr"], "cartesian_positions_angstrom": [[6.365, 0.53, -14.546], [1.244, -0.407, -14.545], [1.233, 8.244, -14.56], [3.801, 7.3, -14.564], [3.826, 4.396, -14.554], [6.386, 3.443, -14.547], [3.167, 9.691, -13.74], [7.005, 9.701, -13.756], [0.602, 1.98, -13.741], [5.759, 5.853, -13.777], [1.87, 5.836, -13.773], [4.454, 2.003, -13.712], [5.04, -0.406, -12.993], [2.573, 0.529, -12.994], [5.12, 8.266, -12.997], [-0.072, 7.292, -13.004], [-0.01, 4.4, -12.995], [2.489, 3.412, -12.974], [-0.054, 0.057, -12.17], [2.509, 7.752, -12.176], [1.222, 9.669, -12.125], [6.405, 2.017, -12.103], [5.124, 3.94, -12.165], [3.815, 5.855, -12.192], [3.628, -1.525, -11.16], [6.214, 6.188, -11.274], [6.467, 9.333, -11.253], [1.172, 2.366, -11.259], [3.931, 1.635, -11.13], [1.396, 5.503, -11.265], [1.934, 0.123, -10.902], [5.651, -0.006, -10.898], [4.513, 7.806, -10.888], [0.466, 7.697, -10.849], [7.162, 4.0, -10.838], [3.126, 3.917, -10.883], [5.878, 5.841, -8.884], [1.801, 5.746, -8.879], [5.766, 9.616, -8.893], [2.59, 9.734, -8.891], [2.156, 1.96, -8.919], [5.049, 1.849, -8.864], [5.786, 7.714, -7.43], [5.716, 3.821, -7.596], [1.929, 3.842, -7.464], [1.995, 7.751, -7.588], [1.941, 0.022, -7.506], [5.754, 0.0, -7.503], [3.844, -0.006, -6.114], [3.856, 3.87, -6.119], [3.85, 7.698, -6.114], [-0.002, 0.005, -6.156], [-0.046, 3.832, -6.164], [0.061, 7.725, -6.147], [3.854, 1.927, -4.769], [3.854, 5.781, -4.769], [3.854, 9.634, -4.769], [0.0, 1.927, -4.769], [0.0, 5.781, -4.769], [0.0, 9.634, -4.769], [5.781, 9.634, -3.406], [5.781, 1.927, -3.406], [5.781, 5.781, -3.406], [1.927, 9.634, -3.406], [1.927, 1.927, -3.406], [1.927, 5.781, -3.406], [5.781, 0.0, -2.044], [5.781, 3.854, -2.044], [5.781, 7.708, -2.044], [1.927, 0.0, -2.044], [1.927, 3.854, -2.044], [1.927, 7.708, -2.044], [0.0, 7.708, -0.681], [0.0, 0.0, -0.681], [0.0, 3.854, -0.681], [3.854, 7.708, -0.681], [3.854, 0.0, -0.681], [3.854, 3.854, -0.681], [0.0, 9.634, 0.681], [0.0, 1.927, 0.681], [0.0, 5.781, 0.681], [3.854, 9.634, 0.681], [3.854, 1.927, 0.681], [3.854, 5.781, 0.681], [1.927, 5.781, 2.044], [1.927, 9.634, 2.044], [1.927, 1.927, 2.044], [5.781, 5.781, 2.044], [5.781, 9.634, 2.044], [5.781, 1.927, 2.044], [1.927, 7.708, 3.406], [1.927, 0.0, 3.406], [1.927, 3.854, 3.406], [5.781, 7.708, 3.406], [5.781, 0.0, 3.406], [5.781, 3.854, 3.406], [3.854, 3.854, 4.769], [3.854, 7.708, 4.769], [3.854, 0.0, 4.769], [7.708, 3.854, 4.769], [7.708, 7.708, 4.769], [7.708, 0.0, 4.769], [3.836, 5.783, 6.121], [3.802, 9.626, 6.146], [3.92, 1.932, 6.138], [7.725, 5.779, 6.121], [7.643, 9.63, 6.137], [7.761, 1.936, 6.146], [1.848, 9.588, 7.496], [2.007, 1.974, 7.497], [1.927, 5.781, 7.521], [5.718, 9.634, 7.52], [5.844, 1.928, 7.52], [5.78, 5.78, 7.44], [1.927, 11.562, 8.776], [5.782, 11.562, 8.933], [2.151, 3.889, 8.94], [1.707, 7.674, 8.938], [5.611, 7.666, 8.839], [5.952, 3.895, 8.841], [0.076, 0.087, 10.254], [3.78, 11.479, 10.253], [7.883, 3.85, 10.235], [3.681, 7.716, 10.235], [-0.267, 7.64, 10.358], [4.125, 3.929, 10.363], [3.794, 5.85, 12.04], [0.063, 5.719, 12.039], [1.43, 9.74, 12.17], [2.432, 1.834, 12.17], [5.116, 9.655, 12.183], [6.45, 1.917, 12.183], [6.226, 7.557, 12.575], [5.346, 4.02, 12.58], [3.2, 8.163, 12.61], [0.656, 3.407, 12.61], [0.471, 0.358, 12.633], [3.389, 11.217, 12.632], [0.663, 7.758, 13.46], [3.2, 3.814, 13.462], [1.928, 5.787, 13.462], [7.095, 9.673, 13.552], [4.473, 1.9, 13.554], [5.783, 0.005, 13.543], [4.548, 6.257, 14.168], [7.019, 5.317, 14.169], [4.476, 9.155, 14.307], [7.091, 2.418, 14.307], [1.964, 10.128, 14.344], [1.894, 1.443, 14.342], [2.593, 7.69, 15.059], [6.406, 7.692, 15.074], [1.268, 3.882, 15.056], [5.162, 3.883, 15.076], [3.84, -0.008, 15.123], [7.727, 0.018, 15.123], [0.652, 9.15, 15.878], [3.209, 2.423, 15.877], [5.805, 10.114, 15.895], [5.764, 1.458, 15.893], [0.624, 6.249, 15.828], [3.233, 5.324, 15.829], [5.786, 5.787, 16.665], [0.647, 1.942, 16.688], [3.215, 9.632, 16.69], [7.072, 3.86, 16.697], [1.929, 0.006, 16.737], [4.498, 7.713, 16.698], [7.063, 8.177, 17.49], [1.926, 4.336, 17.466], [4.496, 0.479, 17.512], [1.936, 7.241, 17.473], [4.504, 3.392, 17.484], [7.074, 11.091, 17.513], [3.856, 5.786, 18.264], [6.43, 1.936, 18.294], [1.29, 9.633, 18.292], [7.715, 5.789, 18.268], [2.57, 1.939, 18.29], [5.137, 9.635, 18.297], [5.78, 4.34, 19.074], [0.644, 0.471, 19.109], [3.206, 8.173, 19.078], [5.786, 7.243, 19.08], [0.646, 3.39, 19.08], [3.221, 11.098, 19.1], [3.22, 3.863, 19.846], [5.79, 0.006, 19.879], [0.639, 7.708, 19.858], [4.501, 1.928, 19.892], [7.071, 9.642, 19.894], [1.932, 5.79, 19.875]]}}], "notes_on_the_results": {"notes": ["in cell 1 the two interfaces together are rich in the semiconductor's anions, as the search could choose among a face's endings and add atoms; a real contact with fewer to draw on could have another barrier", "the search could add or remove atoms at the chemical potentials given, as if from a reservoir, and the interface energy includes what that gained; had the two crystals been their only source, with pure elements left over, the same cells would give 1.50 J/m², or less if those elements reacted in turn"]}, "run_times": ["structure search with the learned potential PET-MAD, 2 runs (186 to 192 atoms): 1,084 to 1,542 s each on 16 vCPUs (AMD EPYC).", "r²SCAN relaxation in our DFT code (192 atoms): 1,246 s on 16 vCPUs (AMD EPYC).", "r²SCAN single point in our DFT code (192 atoms): 1,079 s on 16 vCPUs (AMD EPYC)."]}